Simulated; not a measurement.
{"title": "Selective deposition: Zr(NMe₂)₄ [tetrakis(dimethylamido)zirconium] on a layer of the inhibitor SiMe₂(NMe₂)₂ [bis(dimethylamino)dimethylsilane] on amorphous SiO₂ with 4.1 OH per nm²", "layer": {"each_molecule_binds_by": "SiMe₂(NMe₂)₂ + H* → SiC₄H₁₂N* + C₂H₇N", "molecules_in_the_full_cell": 3, "molecules_per_nm2": 2.1, "note": "The layer is taken as given here, whether or not it would form and last at a process's temperature."}, "notation": "A star marks what is bound to the surface, and an inhibitor's group is written as its formula in square brackets.", "series": [{"series": "Selective deposition: Zr(NMe₂)₄ [tetrakis(dimethylamido)zirconium] on a layer of SiMe₂(NMe₂)₂ [bis(dimethylamino)dimethylsilane] on each surface", "what_changes": "the surface"}, {"series": "Selective deposition: each precursor on a layer of SiMe₂(NMe₂)₂ [bis(dimethylamino)dimethylsilane] on amorphous SiO₂ with 4.1 OH per nm²", "what_changes": "the precursor"}, {"series": "Selective deposition: Zr(NMe₂)₄ [tetrakis(dimethylamido)zirconium] on a layer of each inhibitor on amorphous SiO₂ with 4.1 OH per nm²", "what_changes": "the inhibitor"}], "method": {"slab": "The slab was cut from a glass that the learned potential PET-MAD-S 1.6 quenched from the melt, and that r²SCAN+rVV10 relaxed to zero stress. Its lower part is held, and the cut bonds there are capped with H or OH. That potential chose which silanols to condense, and annealed the top, and r²SCAN+rVV10 then chose among several forms. Learned potentials proposed the layer's packing. For this record DFT relaxed all but the 34 held atoms of the slab's 152 (Si₃₂C₁₂H₄₅N₃O₆₀), in a periodic cell of 12.05 by 12.04 Å at 91° (1.45 nm²) that is 30 Å high. Those atoms and that height are the full layer's.", "dft": "Plane-wave PAW DFT, with a cutoff of 540 eV (around which the plane waves fade out), the Γ point alone, Gaussian smearing of 0.01 eV and a dipole correction. Each gas is one molecule in a box, at the same cutoff. Structures were converged on r²SCAN+rVV10's own forces, to 0.05 eV/Å, or at worst 0.1, unless a doubt says otherwise, by our optimiser, in which a learned potential only chooses the next point. Each energy is then a single point with a search for lower electronic states, magnetic ones included. The values in HSE06-D3(BJ), optB88-vdW, rev-vdW-DF2 and ωB97M-V are such single points on r²SCAN+rVV10's structures, and not those methods' own minima or saddles.", "search": "The structures were proposed by the potential PET-MAD (PET-MAD-S 1.6, learned from r²SCAN without spin), with D3(BJ) added. For binding, the whole precursor was dropped on the layer from up to 30 starts, and the lowest were briefly annealed with the layer. A reaction's own start counts as bound too, unless the potential's way in to it has a hump that would hinder it. A lower start behind such a hump is noted, or listed as a reaction if it binds by over 1.8 eV. Each search's energies count from the lowest, in DFT, of a few forms of the layer alone, among them any lower one that it had itself made. These reactions were searched, unless a note says otherwise: the sort that is fastest on the clean face and up to two others, at the roomiest places that the layer leaves, and the likeliest of a few sorts of attack on the inhibitor. For each, the precursor was lowered into the layer from up to 30 starts, held with its bonds half made, and annealed. The lowest structures were climbed to saddles, or scanned along those bonds. Where the top was low, the precursor was also drawn back out by stages, to look for a higher point on its way in. DFT then converged the best path's top and its products, but didn't follow the path between them. A saddle has a negative curvature in DFT along the reacting bonds, and may have soft unstable motions besides. Where none was reached, the top is a structure that springs held, without the springs' energy, which can lie above or below the true saddle. Where the way in has a top too, the values are for the one whose free energy at 500 K is estimated to be higher, and each rate takes whichever is higher by its own method and temperature. A second learned potential also annealed some of the best structures, and its structure is used where DFT found that clearly lower. A lower pose or path, or another reaction altogether, may exist.", "states": "All of these are r²SCAN+rVV10's, unless a key names another method. An atom's number is its place in the cell, and a bonded neighbour is any atom within about 1.3 times the sum of the covalent radii, which at a saddle can be a mere contact. Energies count from the surface before the step, with any arriving gas far away. A slab's gap and edges are those of the whole thin slab at its k-points, surface states and underside included, so they aren't the material's own. The dipole is the whole cell's, and is positive where its positive end is on top. The room above a site is the mean distance to the inhibitors' nearest heavy atom from points 1.5, 3 and 4.5 Å above it, each counted up to 6 Å. Positions are those of the precursor and the atoms that hold it, with the vacuum along +z.", "rates": "Rates are by transition-state theory, from each named method's energies on r²SCAN+rVV10's structures, with a value for each temperature. The spread is the range of the methods' logarithms. rev-vdW-DF2 and optB88-vdW are close kin, so their agreement shows little. Gases are ideal, with their translation, rigid rotation, symmetry number and spin. Calculated vibrations are r²SCAN+rVV10's harmonic ones, of the whole molecule and of the surface's light atoms that it engages. A small imaginary one counts as real, and any under 50 cm⁻¹ is raised to that. Estimated vibrations come from a rule of ours, which turns a gas's rigid motions into soft vibrations and is fitted to calculated ones, so their prefactors are only typical ones. On 919 calculated states, most of them outside that fit, it misses the free energy's thermal part by 12% on average (about 13-fold in a rate at 280 °C), and by far more with bulky ligands, so it's shifted to match a like calculated state where there is one. For a bulky precursor that is bonded or reacting on an insulator's layer, that shift instead comes from fits of ours to how tightly its structure is held, made on about 4,000 calculated states. With each face left out in turn, they miss those states' thermal part by 5% on average (about threefold in a rate at 250 °C). They're less sure in the most crowded states, and at a top that is no saddle. Every site is taken to cover 0.2 nm², to match the calculated one, to ignore its neighbours and to trap each molecule that strikes it while it's empty. Desorption follows from that by detailed balance. “At once” marks a constant over kT/h, about 10¹³ s⁻¹, where this theory fails and no spread is given. A reaction's rate is how fast an unreacted site is converted for good, if that were its only reaction. A product can fall back until its by-product leaves, or until a further step uses it up, which is assumed to take a second. Only the time that a site spends unreacted is counted, so a rate can exceed that step's. A reaction with no barrier, whose product lies below the bound molecule, is taken straight from the gas, with no wait as that molecule, so its rate is an upper limit. The rate includes the wait for a molecule, so it can't exceed the collisions, and methods that all reach that limit may still differ on the barrier. Tunnelling, other conformers and a weakly bound molecule's free gliding are left out, so the spread isn't the whole error. These are single steps on an ideal face, and not rates of growth."}, "known_errors": ["This method's transition states missed our check against measurements: r²SCAN+rVV10 put 18 of 19, mostly of small molecules on silicon and metals, lower against the gas than experiments do, and was off by 0.38 eV on average (76% of their mean size, or 3.7 decades in a rate at 250 °C), and rev-vdW-DF2 by 0.30 eV (59%). A second check judged r²SCAN+rVV10's mean errors by pass marks that we fixed beforehand. Its measurements are mostly of small molecules, and its desorptions mostly of weakly bound ones, near 200 K. The 55 free-energy barriers to desorption from metals were 22% off, mostly too high, which passes, but is no better than guessing one value for all (rev-vdW-DF2 was 30% off, mostly too low, and misses). Without Au and Ag r²SCAN+rVV10's error is 32%, which would miss. The 31 on bare oxides and graphite were 18% off, which passes (rev-vdW-DF2 was 29% off, and misses). The 20 prefactors of desorption were 1.5 decades off, mostly too high, which only just passes, but is no better than guessing one value for all. The 16 free-energy barriers to a first reaction on metals were 26% off, mostly too low, which misses (rev-vdW-DF2 was 26% off, mostly too low, and misses). The 14 free-energy barriers to a layer's decomposition on metals were 51% off, mostly too high, which misses, and is no better than guessing one value for all (rev-vdW-DF2 was 50% off, and misses). The worst was four times too high, in a perfect layer that left its fragments no free site, and 3 more layers gave no value. The 10 chances that a precursor reacts at a collision were 4.2 decades off, too high in 8, which misses, and is no better than guessing one value for all (rev-vdW-DF2 was 4.0 decades off, too high in 8, and misses). About half of those references are our estimates from the dose that saturates a face, whereas the calculation is for its best site. The 12 chances that H₂ or CH₄ reacts at a collision with a metal were 1.6 decades off, too high in 12, which passes (rev-vdW-DF2 was 1.0 decades off, too high in 10, and passes). The 43 full layers' densities were 27% off, which misses. On metals the outcome was right for 42 of 43 molecules that react on heating, and 18 of 27 that leave whole, which misses. Another 5 of its slowest cases hadn't ended. No rate was checked for a precursor of Mo, Ru or Hf, on a native oxide, or for any precursor on a layer.", "The layer is one packing in a small periodic cell, on an ideal slab, and a missing molecule repeats in every cell. A real layer has a range of gaps, and boundaries and dirt, and can spread aside to make room. A co-reactant can also change it, as by hydrolysing a silane's remaining ligands. So these numbers don't say whether a real film grows. No barrier in a layer has been checked against a measurement.", "Forty cases on layers were searched again, from another seed and with twice the effort. In r²SCAN+rVV10, 76 bound states moved by 0.06 eV on average (5% of the binding), and three were lower by 0.2 to 0.9 eV. 126 reactions' tops moved by 0.15 eV (13% of their mean distance from the gas's level): 12 were lower by 0.2 to 1.3 eV, and 14 higher by 0.2 to 1.0. So the fastest rate at 250 °C moved over a hundredfold on 17 of 75 faces. Both searches share their potentials and their rules for sites, and can miss the same path.", "Outside the rates, energies are electronic ones, extrapolated to no smearing, with no zero-point, thermal or entropy terms and no spin–orbit coupling. They hold for this slab and coverage, and the slab's size wasn't varied for this case.", "These are calculated steps on ideal slabs, and no forecast of whether or where a film grows, even where the methods agree. A rule that we built on such steps called 22 of 50 published cases of selective deposition rightly (44%), where always saying “no selectivity” gets 25.", "The SiO₂ slab isn't in its lowest form. The values here count from the slab as it was prepared, unless they say otherwise."], "doubts": ["This is one patch of 1.5 nm² of one glass, whose sites differ from each other and from other patches'. It has strained small rings, and hollows about 5 Å deep."], "on_the_full_layer": {"the_layer_alone": {"room_above_the_roomiest_site_Å": 3.6, "gap_eV": {"r²SCAN+rVV10": 3.87, "HSE06-D3(BJ)": 4.78}, "band_edges_from_the_vacuum_eV": {"r²SCAN+rVV10": {"highest_filled": -5.0, "lowest_empty": -1.13}, "HSE06-D3(BJ)": {"highest_filled": -5.66, "lowest_empty": -0.88}}, "dipole_e_Å": 0.12}, "binding": {"value": {"quantity": "adsorption energy of the whole precursor, which is negative where it binds", "eV": {"r²SCAN+rVV10": -0.73, "HSE06-D3(BJ)": -0.77, "optB88-vdW": -1.0, "rev-vdW-DF2": -0.64, "ωB97M-V": -0.81}, "agreement": "The slab's 5 methods with dispersion agree on the sign, and span 0.36 eV, or 49% of r²SCAN+rVV10's value."}, "held_by": "no bond or hydrogen bond, going by distances", "shortest_distances_Å": {"its H to an inhibitor's H": 2.16}, "height_of_its_Zr_above_the_undisturbed_layer's_highest_heavy_atom_Å": 2.2, "bader_charge_of_the_bound_molecule_e": 0.01}, "reactions": [{"sort": "exchange of its NMe₂ with the face's O–H", "equation": "O–H* + Zr(NMe₂)₄ → O–Zr(NMe₂)₃* + HNMe₂", "outcome": "DFT converged a saddle, which in the learned potential leads from the whole precursor to the products. On the way in between the inhibitors, the potential found no hump that lay above both its own top of the reaction and a level 1.1 eV under the gas.", "values": [{"quantity": "energy of the saddle, from the layer and the gas apart", "eV": {"r²SCAN+rVV10": -0.25, "HSE06-D3(BJ)": -0.08, "optB88-vdW": -0.41, "rev-vdW-DF2": 0.04, "ωB97M-V": -0.39}, "agreement": "The slab's 5 methods with dispersion disagree on the sign, and span 0.45 eV, or 180% of r²SCAN+rVV10's value."}, {"quantity": "barrier, from the bound precursor to the saddle", "eV": {"r²SCAN+rVV10": 0.48, "HSE06-D3(BJ)": 0.69, "optB88-vdW": 0.59, "rev-vdW-DF2": 0.68, "ωB97M-V": 0.42}, "agreement": "The slab's 5 methods with dispersion span 0.27 eV, or 56% of r²SCAN+rVV10's value."}, {"quantity": "reaction energy with all the products on the surface, from the layer and the gas apart", "eV": {"r²SCAN+rVV10": -1.33, "HSE06-D3(BJ)": -1.12, "optB88-vdW": -1.45, "rev-vdW-DF2": -0.92, "ωB97M-V": -1.66}, "agreement": "The slab's 5 methods with dispersion agree on the sign, and span 0.74 eV, or 56% of r²SCAN+rVV10's value."}, {"quantity": "reaction energy with its last product in the gas, from the layer and the gas apart", "eV": {"r²SCAN+rVV10": -0.8, "HSE06-D3(BJ)": -0.8, "optB88-vdW": -0.95, "rev-vdW-DF2": -0.59, "ωB97M-V": -1.03}, "agreement": "The slab's 5 methods with dispersion agree on the sign, and span 0.44 eV, or 55% of r²SCAN+rVV10's value."}], "states": [{"state": "the reaction's top", "energy_eV": -0.25, "lengths_Å": {"H97–N155": 1.47, "Zr153–O96": 2.91, "O96–H97": 1.08, "Zr153–N155": 2.16}, "height_of_its_Zr_above_the_undisturbed_layer's_highest_heavy_atom_Å": 0.5, "bonded_neighbours_Å": {"O96": "H97 1.08, Si74 1.59", "H97": "O96 1.08", "Zr153": "N182 2.04, N164 2.05, N173 2.06, N155 2.16", "N155": "C154 1.45, C156 1.46, Zr153 2.16"}, "bader_charges_e": {"O96": -1.54, "H97": 0.61, "Zr153": 2.37, "N155": -1.27}, "gap_eV": {"r²SCAN+rVV10": 3.47, "HSE06-D3(BJ)": 4.31}, "dipole_e_Å": 0.01}, {"state": "the products on the surface", "energy_eV": -1.33, "lengths_Å": {"H97–N155": 1.02, "Zr153–O96": 2.16, "O96–H97": 2.2, "Zr153–N155": 2.39}, "height_of_its_Zr_above_the_undisturbed_layer's_highest_heavy_atom_Å": -0.1, "bonded_neighbours_Å": {"O96": "Si74 1.58, Zr153 2.16", "H97": "N155 1.02", "Zr153": "N182 2.05, N173 2.05, N164 2.11, N155 2.39, O96 2.16", "N155": "H97 1.02, C154 1.47, C156 1.48, Zr153 2.39"}, "bader_charges_e": {"O96": -1.57, "H97": 0.41, "Zr153": 2.44, "N155": -1.13}, "gap_eV": {"r²SCAN+rVV10": 3.13, "HSE06-D3(BJ)": 3.94}, "dipole_e_Å": -0.08}, {"state": "the surface without what leaves", "energy_eV": -0.8, "lengths_Å": {"Zr153–O96": 2.04}, "height_of_its_Zr_above_the_undisturbed_layer's_highest_heavy_atom_Å": -0.5, "bonded_neighbours_Å": {"O96": "Si74 1.59, Zr153 2.04", "Zr153": "N164 2.02, N182 2.04, N173 2.07, O96 2.04"}, "bader_charges_e": {"O96": -1.54, "Zr153": 2.42}, "gap_eV": {"r²SCAN+rVV10": 3.5, "HSE06-D3(BJ)": 4.34}, "dipole_e_Å": 0.05}], "positions_Å": {"the reaction's top": "Si74 7.35 1.88 14.92; O96 7.14 2.65 16.29; H97 7.77 3.25 16.94; Zr153 7.15 2.24 19.17; C154 8.66 4.88 18.69; N155 8.55 3.54 18.15; C156 9.82 3.08 17.63; H157 9.35 4.91 19.55; H158 9.05 5.58 17.94; H159 7.69 5.27 19.01; H160 9.72 2.07 17.24; H161 10.60 3.08 18.41; H162 10.18 3.71 16.82; C163 7.17 2.35 22.30; N164 7.91 2.43 21.06; C165 9.33 2.53 21.31; H166 7.35 3.23 22.94; H167 6.10 2.29 22.10; H168 7.46 1.46 22.88; H169 9.89 2.61 20.38; H170 9.71 1.66 21.85; H171 9.57 3.42 21.92; C172 4.83 4.07 20.01; N173 5.20 2.73 19.62; C174 4.12 1.79 19.85; H175 5.65 4.77 19.82; H176 4.58 4.12 21.08; H177 3.95 4.43 19.45; H178 4.41 0.78 19.56; H179 3.83 1.77 20.91; H180 3.22 2.06 19.28; C181 6.42 -0.32 17.94; N182 7.30 0.21 18.97; C183 7.88 -0.82 19.79; H184 5.90 0.49 17.41; H185 6.96 -0.90 17.18; H186 5.64 -0.97 18.37; H187 8.45 -0.37 20.60; H188 7.11 -1.47 20.23; H189 8.56 -1.47 19.22"}}, {"sort": "an attack across the Si–O bond that anchors the inhibitor", "equation": "O–[C₄H₁₂NSi]* + Zr(NMe₂)₄ → O–Zr(NMe₂)₃* + [C₄H₁₂NSi]NMe₂"}], "rates": {"celsius": [150, 250, 350], "gas_pressure_Pa": 10, "log10_collisions_with_a_site_per_second": [4.2, 4.1, 4.1], "the_whole_molecule": {"vibrations": "estimated", "entropy_of_adsorption_J_per_mol_K_at_250_C_and_1_bar": -212, "desorption": {"log10_rate_constant_per_second": {"r²SCAN+rVV10": [11.6, "at once", "at once"], "rev-vdW-DF2": [12.7, "at once", "at once"], "optB88-vdW": [8.4, 10.4, 11.8], "HSE06-D3(BJ)": [11.1, 12.6, "at once"], "ωB97M-V": [10.6, 12.3, "at once"], "spread": [4.3, null, null]}}, "log10_share_of_sites_taken_if_it_did_not_react": {"r²SCAN+rVV10": [-7.4, -8.9, -9.9], "rev-vdW-DF2": [-8.5, -9.7, -10.6], "optB88-vdW": [-4.2, -6.3, -7.7], "HSE06-D3(BJ)": [-6.9, -8.5, -9.5], "ωB97M-V": [-6.4, -8.1, -9.2], "spread": [4.3, 3.4, 2.9]}}, "reactions": [{"equation": "O–H* + Zr(NMe₂)₄ → O–Zr(NMe₂)₃* + HNMe₂", "vibrations": "calculated and estimated", "over_its_transition_state_from_the_bound_molecule": {"log10_prefactor_per_second_at_250_C": 10.0, "arrhenius_activation_energy_eV_at_250_C": {"r²SCAN+rVV10": 0.48, "rev-vdW-DF2": 0.68, "optB88-vdW": 0.58, "HSE06-D3(BJ)": 0.68, "ωB97M-V": 0.41}, "log10_rate_constant_per_second": {"r²SCAN+rVV10": [4.3, 5.4, 6.1], "rev-vdW-DF2": [1.9, 3.5, 4.5], "optB88-vdW": [3.0, 4.4, 5.3], "HSE06-D3(BJ)": [1.9, 3.4, 4.5], "ωB97M-V": [5.1, 6.0, 6.7], "spread": [3.2, 2.6, 2.2]}}, "log10_reverse_rate_constant_per_second": {"r²SCAN+rVV10": [2.5, 4.9, 6.5], "rev-vdW-DF2": [4.0, 6.0, 7.5], "optB88-vdW": [3.2, 5.4, 6.9], "HSE06-D3(BJ)": [3.1, 5.3, 6.9], "ωB97M-V": [0.3, 3.1, 5.0], "spread": [3.7, 2.9, 2.5]}, "desorption_of_its_by_product": "at once", "log10_chance_that_a_colliding_molecule_reacts_before_it_leaves": {"r²SCAN+rVV10": [-7.3, -7.7, -7.9], "rev-vdW-DF2": [-10.7, -10.4, -10.2], "optB88-vdW": [-5.3, -6.0, -6.5], "HSE06-D3(BJ)": [-9.2, -9.2, -9.2], "ωB97M-V": [-5.6, -6.2, -6.7], "spread": [5.4, 4.4, 3.7]}, "log10_rate_per_site_per_second_if_it_were_the_only_reaction": {"r²SCAN+rVV10": [-3.1, -3.5, -3.7], "rev-vdW-DF2": [-6.5, -6.3, -6.1], "optB88-vdW": [-1.1, -1.9, -2.4], "HSE06-D3(BJ)": [-5.0, -5.1, -5.0], "ωB97M-V": [-1.4, -2.1, -2.6], "spread": [5.4, 4.4, 3.7]}}, {"equation": "O–[C₄H₁₂NSi]* + Zr(NMe₂)₄ → O–Zr(NMe₂)₃* + [C₄H₁₂NSi]NMe₂, where the inhibitor's group is in square brackets", "vibrations": "estimated", "over_its_transition_state_from_the_bound_molecule": {"log10_prefactor_per_second_at_250_C": 8.4, "log10_rate_constant_per_second": {"r²SCAN+rVV10": [-13.9, -9.7, -6.8], "rev-vdW-DF2": [-16.8, -12.0, -8.7], "optB88-vdW": [-14.6, -10.2, -7.2], "HSE06-D3(BJ)": [-17.5, -12.6, -9.2], "ωB97M-V": [-11.6, -7.8, -5.2], "spread": [5.9, 4.8, 4.0]}}, "log10_rate_per_site_per_second_if_it_were_the_only_reaction": {"r²SCAN+rVV10": [-21.3, -18.6, -16.6], "rev-vdW-DF2": [-25.2, -21.7, -19.3], "optB88-vdW": [-18.8, -16.5, -14.9], "HSE06-D3(BJ)": [-24.4, -21.1, -18.7], "ωB97M-V": [-18.1, -15.9, -14.4], "spread": [7.1, 5.8, 4.9]}}]}}, "on_the_layer_with_one_molecule_missing": {"the_layer_alone": {"room_above_the_roomiest_site_Å": 5.0, "gap_eV": {"r²SCAN+rVV10": 3.87, "HSE06-D3(BJ)": 4.79}, "band_edges_from_the_vacuum_eV": {"r²SCAN+rVV10": {"highest_filled": -5.25, "lowest_empty": -1.38}, "HSE06-D3(BJ)": {"highest_filled": -5.95, "lowest_empty": -1.16}}, "dipole_e_Å": -0.1}, "binding": {"value": {"quantity": "adsorption energy of the whole precursor, which is negative where it binds", "eV": {"r²SCAN+rVV10": -0.77, "HSE06-D3(BJ)": -0.92, "optB88-vdW": -1.14, "rev-vdW-DF2": -0.69, "ωB97M-V": -0.9}, "agreement": "The slab's 5 methods with dispersion agree on the sign, and span 0.45 eV, or 58% of r²SCAN+rVV10's value."}, "held_by": "no bond or hydrogen bond, going by distances", "shortest_distances_Å": {"its H to the face's O": 2.41}, "height_of_its_Zr_above_the_undisturbed_layer's_highest_heavy_atom_Å": 0.4, "bader_charge_of_the_bound_molecule_e": 0.02, "notes_on_the_results": {"doubts": ["The search met a form of the layer that lies 0.30 eV below the one that it was given, and its energies count from that."]}}, "reactions": [{"sort": "exchange of its NMe₂ with the face's O–H", "equation": "O–H* + Zr(NMe₂)₄ → O–Zr(NMe₂)₃* + HNMe₂", "outcome": "The learned potential found no barrier to the change of bonds, and DFT didn't test that.", "values": [{"quantity": "reaction energy with all the products on the surface, from the layer and the gas apart", "eV": {"r²SCAN+rVV10": -2.1, "HSE06-D3(BJ)": -2.12, "optB88-vdW": -2.37, "rev-vdW-DF2": -1.82, "ωB97M-V": -2.37}, "agreement": "The slab's 5 methods with dispersion agree on the sign, and span 0.55 eV, or 26% of r²SCAN+rVV10's value."}, {"quantity": "reaction energy with its last product in the gas, from the layer and the gas apart", "eV": {"r²SCAN+rVV10": -1.34, "HSE06-D3(BJ)": -1.51, "optB88-vdW": -1.58, "rev-vdW-DF2": -1.2, "ωB97M-V": -1.55}, "agreement": "The slab's 5 methods with dispersion agree on the sign, and span 0.38 eV, or 28% of r²SCAN+rVV10's value."}], "states": [{"state": "the products on the surface", "energy_eV": -2.1, "lengths_Å": {"H93–N138": 1.02, "Zr136–O92": 2.11, "O92–H93": 2.33, "Zr136–N138": 2.5}, "height_of_its_Zr_above_the_undisturbed_layer's_highest_heavy_atom_Å": -1.2, "bonded_neighbours_Å": {"O92": "Si71 1.57, Zr136 2.11", "H93": "N138 1.02", "Zr136": "N156 2.05, N165 2.06, N147 2.10, N138 2.50, O92 2.11", "N138": "H93 1.02, C139 1.47, C137 1.47, Zr136 2.50"}, "bader_charges_e": {"O92": -1.57, "H93": 0.39, "Zr136": 2.46, "N138": -1.1}, "gap_eV": {"r²SCAN+rVV10": 2.92, "HSE06-D3(BJ)": 3.74}, "dipole_e_Å": -0.17}, {"state": "the surface without what leaves", "energy_eV": -1.34, "lengths_Å": {"Zr136–O92": 2.04}, "height_of_its_Zr_above_the_undisturbed_layer's_highest_heavy_atom_Å": -1.3, "bonded_neighbours_Å": {"O92": "Si71 1.58, Zr136 2.04", "Zr136": "N156 2.03, N147 2.04, N165 2.04, O92 2.04"}, "bader_charges_e": {"O92": -1.56, "Zr136": 2.41}, "gap_eV": {"r²SCAN+rVV10": 3.56, "HSE06-D3(BJ)": 4.41}, "dipole_e_Å": -0.08}], "positions_Å": {"the products on the surface": "Si71 10.34 0.66 14.54; O92 11.13 0.72 15.90; H93 9.38 1.66 17.11; Zr136 11.55 0.00 17.83; C137 8.22 0.37 18.13; N138 9.39 1.25 18.04; C139 9.26 2.38 18.98; H140 8.25 -0.18 19.08; H141 7.29 0.94 18.08; H142 8.23 -0.35 17.31; H143 10.13 3.04 18.89; H144 9.22 2.00 20.00; H145 8.35 2.94 18.77; C146 11.06 0.35 20.89; N147 12.00 0.55 19.81; C148 13.21 1.14 20.32; H149 10.79 1.29 21.40; H150 10.13 -0.11 20.52; H151 11.47 -0.32 21.66; H152 13.67 0.51 21.10; H153 13.03 2.13 20.78; H154 13.95 1.27 19.52; C155 9.91 -2.51 17.26; N156 10.79 -1.87 18.21; C157 11.08 -2.73 19.34; H158 8.91 -2.69 17.68; H159 10.31 -3.48 16.94; H160 9.78 -1.91 16.36; H161 11.76 -2.23 20.04; H162 10.16 -2.99 19.89; H163 11.55 -3.67 19.01; C164 14.36 0.64 16.53; N165 13.55 -0.20 17.38; C166 14.37 -1.14 18.11; H167 13.74 1.23 15.86; H168 14.99 1.34 17.12; H169 15.06 0.05 15.93; H170 15.14 -0.64 18.72; H171 13.76 -1.75 18.79; H172 14.89 -1.83 17.43"}, "notes_on_the_results": {"doubts": ["The search met a form of the layer that lies 0.30 eV below the one that it was given, and its energies count from that."]}}, {"sort": "an attack across the Si–O bond that anchors the inhibitor", "equation": "O–[C₄H₁₂NSi]* + Zr(NMe₂)₄ → O–Zr(NMe₂)₃* + [C₄H₁₂NSi]NMe₂", "outcome": "DFT converged a saddle, which in the learned potential leads from the whole precursor to the products. On the way in between the inhibitors, the potential found no hump that lay above both its own top of the reaction and a level 1.1 eV under the gas.", "values": [{"quantity": "energy of the saddle, from the layer and the gas apart", "eV": {"r²SCAN+rVV10": 0.5, "HSE06-D3(BJ)": 0.66, "optB88-vdW": 0.29, "rev-vdW-DF2": 0.75, "ωB97M-V": 0.36}, "agreement": "The slab's 5 methods with dispersion agree on the sign, and span 0.46 eV, or 92% of r²SCAN+rVV10's value."}, {"quantity": "barrier, from the bound precursor to the saddle", "eV": {"r²SCAN+rVV10": 1.28, "HSE06-D3(BJ)": 1.58, "optB88-vdW": 1.43, "rev-vdW-DF2": 1.44, "ωB97M-V": 1.26}, "agreement": "The slab's 5 methods with dispersion span 0.32 eV, or 25% of r²SCAN+rVV10's value."}, {"quantity": "reaction energy with all the products on the surface, from the layer and the gas apart", "eV": {"r²SCAN+rVV10": -0.95, "HSE06-D3(BJ)": -0.89, "optB88-vdW": -1.21, "rev-vdW-DF2": -0.71, "ωB97M-V": -1.21}, "agreement": "The slab's 5 methods with dispersion agree on the sign, and span 0.50 eV, or 53% of r²SCAN+rVV10's value."}, {"quantity": "reaction energy with its last product in the gas, from the layer and the gas apart", "eV": {"r²SCAN+rVV10": -0.38, "HSE06-D3(BJ)": -0.45, "optB88-vdW": -0.44, "rev-vdW-DF2": -0.31, "ωB97M-V": -0.47}, "agreement": "The slab's 5 methods with dispersion agree on the sign, and span 0.16 eV, or 42% of r²SCAN+rVV10's value."}], "states": [{"state": "the reaction's top", "energy_eV": 0.5, "lengths_Å": {"Si118–N138": 2.3, "Zr136–O99": 3.03, "Si118–O99": 1.74, "Zr136–N138": 2.24}, "height_of_its_Zr_above_the_undisturbed_layer's_highest_heavy_atom_Å": -0.7, "bonded_neighbours_Å": {"O99": "Si79 1.60, Si118 1.74", "Si118": "O99 1.74, N128 1.77, N138 2.30, C119 1.90, C123 1.91", "Zr136": "N147 2.05, N156 2.05, N165 2.07, N138 2.24, C137 2.69, C148 2.82", "N138": "C139 1.46, C137 1.47, Zr136 2.24, Si118 2.30"}, "bader_charges_e": {"O99": -1.68, "Si118": 3.06, "Zr136": 2.36, "N138": -1.24}, "gap_eV": {"r²SCAN+rVV10": 3.02, "HSE06-D3(BJ)": 3.83}, "dipole_e_Å": -0.18}, {"state": "the products on the surface", "energy_eV": -0.95, "lengths_Å": {"Si118–N138": 1.8, "Zr136–O99": 2.07, "Si118–O99": 3.37, "Zr136–N138": 2.68}, "height_of_its_Zr_above_the_undisturbed_layer's_highest_heavy_atom_Å": -0.8, "bonded_neighbours_Å": {"O99": "Si79 1.59, Zr136 2.07", "Si118": "N128 1.74, N138 1.80, C119 1.85, C123 1.87", "Zr136": "N147 2.05, N156 2.08, N165 2.09, N138 2.68, O99 2.07", "N138": "C139 1.47, C137 1.48, Si118 1.80, Zr136 2.68"}, "bader_charges_e": {"O99": -1.54, "Si118": 3.05, "Zr136": 2.44, "N138": -1.47}, "gap_eV": {"r²SCAN+rVV10": 3.04, "HSE06-D3(BJ)": 3.84}, "dipole_e_Å": 0.06}, {"state": "the surface without what leaves", "energy_eV": -0.38, "lengths_Å": {"Zr136–O99": 1.98}, "height_of_its_Zr_above_the_undisturbed_layer's_highest_heavy_atom_Å": -1.5, "bonded_neighbours_Å": {"O99": "Si79 1.60, Zr136 1.98", "Zr136": "O99 1.98, N156 2.03, N147 2.03, N165 2.11, C155 2.86"}, "bader_charges_e": {"O99": -1.53, "Zr136": 2.43}, "gap_eV": {"r²SCAN+rVV10": 3.74, "HSE06-D3(BJ)": 4.58}, "dipole_e_Å": 0.0}], "notes_on_the_results": {"doubts": ["The search met a form of the layer that lies 0.30 eV below the one that it was given, and its energies count from that."]}}], "rates": {"celsius": [150, 250, 350], "gas_pressure_Pa": 10, "log10_collisions_with_a_site_per_second": [4.2, 4.1, 4.1], "the_whole_molecule": {"vibrations": "estimated", "entropy_of_adsorption_J_per_mol_K_at_250_C_and_1_bar": -212, "desorption": {"log10_prefactor_per_second_at_250_C": 19.0, "arrhenius_activation_energy_eV_at_250_C": {"r²SCAN+rVV10": 0.66, "optB88-vdW": 1.03, "HSE06-D3(BJ)": 0.81, "ωB97M-V": 0.78}, "log10_rate_constant_per_second": {"r²SCAN+rVV10": [11.1, 12.6, "at once"], "rev-vdW-DF2": [12.1, "at once", "at once"], "optB88-vdW": [6.7, 9.1, 10.6], "HSE06-D3(BJ)": [9.3, 11.2, 12.4], "ωB97M-V": [9.6, 11.4, 12.6], "spread": [5.4, null, null]}}, "log10_share_of_sites_taken_if_it_did_not_react": {"r²SCAN+rVV10": [-6.9, -8.5, -9.5], "rev-vdW-DF2": [-7.9, -9.3, -10.2], "optB88-vdW": [-2.5, -4.9, -6.5], "HSE06-D3(BJ)": [-5.1, -7.0, -8.3], "ωB97M-V": [-5.4, -7.3, -8.5], "spread": [5.4, 4.4, 3.7]}}, "reactions": [{"equation": "O–H* + Zr(NMe₂)₄ → O–Zr(NMe₂)₃* + HNMe₂", "note": "No barrier was found on the path to its product, so its rate is an upper limit.", "vibrations": "estimated", "desorption_of_its_by_product": {"log10_rate_constant_per_second": {"r²SCAN+rVV10": [11.6, "at once", "at once"], "rev-vdW-DF2": ["at once", "at once", "at once"], "optB88-vdW": [11.3, 12.8, "at once"], "HSE06-D3(BJ)": ["at once", "at once", "at once"], "ωB97M-V": [10.9, 12.5, "at once"]}}, "log10_chance_that_a_colliding_molecule_reacts_before_it_leaves": {"r²SCAN+rVV10": [0.0, 0.0, 0.0], "rev-vdW-DF2": [0.0, 0.0, 0.0], "optB88-vdW": [0.0, 0.0, 0.0], "HSE06-D3(BJ)": [0.0, 0.0, 0.0], "ωB97M-V": [0.0, 0.0, 0.0], "spread": [0.0, 0.0, 0.0]}, "log10_rate_per_site_per_second_if_it_were_the_only_reaction": {"r²SCAN+rVV10": [4.2, 4.1, 4.1], "rev-vdW-DF2": [4.2, 4.1, 4.1], "optB88-vdW": [4.2, 4.1, 4.1], "HSE06-D3(BJ)": [4.2, 4.1, 4.1], "ωB97M-V": [4.2, 4.1, 4.1], "spread": [0.0, 0.0, 0.0]}}, {"equation": "O–[C₄H₁₂NSi]* + Zr(NMe₂)₄ → O–Zr(NMe₂)₃* + [C₄H₁₂NSi]NMe₂, where the inhibitor's group is in square brackets", "vibrations": "estimated", "over_its_transition_state_from_the_bound_molecule": {"log10_prefactor_per_second_at_250_C": 9.3, "log10_rate_constant_per_second": {"r²SCAN+rVV10": [-6.4, -3.5, -1.4], "rev-vdW-DF2": [-8.4, -5.0, -2.7], "optB88-vdW": [-8.3, -5.0, -2.7], "HSE06-D3(BJ)": [-10.1, -6.4, -3.9], "ωB97M-V": [-6.2, -3.3, -1.2], "spread": [3.9, 3.1, 2.7]}}, "log10_rate_per_site_per_second_if_it_were_the_only_reaction": {"r²SCAN+rVV10": [-13.4, -11.9, -10.9], "rev-vdW-DF2": [-16.3, -14.3, -12.9], "optB88-vdW": [-10.8, -9.9, -9.2], "HSE06-D3(BJ)": [-15.3, -13.5, -12.2], "ωB97M-V": [-11.6, -10.5, -9.8], "spread": [5.5, 4.4, 3.7]}}]}}, "run_times": ["annealing of the layer with the learned potential PET-MAD and D3(BJ), 2 runs (135 to 152 atoms): 984 to 1,276 s each on 16 vCPUs (AMD EPYC).", "search for the precursor's poses on the layer with the learned potential PET-MAD and D3(BJ), 2 runs (172 to 189 atoms): 824 to 992 s each on 16 vCPUs (AMD EPYC, Intel Xeon).", "search for the precursor's reaction in the layer with the learned potential PET-MAD and D3(BJ), 4 runs (172 to 189 atoms): 4,262 to 6,396 s each on 16 vCPUs (AMD EPYC).", "r²SCAN+rVV10 relaxation of a molecule in the DFT code, with the learned potential PET-MAD choosing the steps (37 atoms): 100 s on 16 vCPUs (Intel Xeon).", "r²SCAN+rVV10 single point of a molecule in the DFT code, with a search for lower electronic states (37 atoms): 50 s on 16 vCPUs (AMD EPYC).", "r²SCAN+rVV10 relaxation, with the learned potential PET-MAD choosing the steps, 23 runs (135 to 189 atoms): 20 to 311 s each on 16 vCPUs (AMD EPYC, Intel Xeon).", "anneals by molecular dynamics, and relaxations with a learned potential, and not DFT, 5 runs (172 to 189 atoms): 151 to 329 s each on one shared H100.", "r²SCAN+rVV10 single point, with a search for lower electronic states, 15 runs (135 to 189 atoms): 81 to 281 s each on 16 vCPUs (AMD EPYC, Intel Xeon).", "r²SCAN+rVV10 search for a saddle in the DFT code, with the learned potential PET-MAD choosing the steps, 5 runs (172 to 189 atoms): 126 to 820 s each on 16 vCPUs (AMD EPYC, Intel Xeon).", "r²SCAN+rVV10 relaxation of a molecule in the DFT code, with the learned potential PET-MAD choosing the steps, 3 runs (10 to 27 atoms): 20 to 140 s each on 8 vCPUs (AMD EPYC, Intel Xeon).", "r²SCAN+rVV10 single point of a molecule in the DFT code, with a search for lower electronic states, 3 runs (10 to 27 atoms): 21 to 105 s each on 8 vCPUs (AMD EPYC, Intel Xeon).", "rev-vdW-DF2 single point, with a search for lower electronic states, 2 runs (135 to 152 atoms): 54 to 57 s each on 16 vCPUs (AMD EPYC).", "optB88-vdW single point, with a search for lower electronic states, 2 runs (135 to 152 atoms): 48 to 66 s each on 16 vCPUs (AMD EPYC).", "HSE06-D3(BJ) single point, with a search for lower electronic states (152 atoms): 14 s on one H200.", "ωB97M-V single point, with a search for lower electronic states, 2 runs (135 to 152 atoms): 31 to 32 s each on one H100.", "rev-vdW-DF2 single point of a molecule in the DFT code, with a search for lower electronic states (37 atoms): 90 s on 16 vCPUs (Intel Xeon).", "optB88-vdW single point of a molecule in the DFT code, with a search for lower electronic states (37 atoms): 89 s on 16 vCPUs (Intel Xeon).", "HSE06-D3(BJ) single point of a molecule in the DFT code, with a search for lower electronic states, 3 runs (27 to 37 atoms): 50 to 62 s each on 16 vCPUs (AMD EPYC, Intel Xeon).", "ωB97M-V single point of a molecule in the DFT code, with a search for lower electronic states, 3 runs (27 to 37 atoms): 189 to 447 s each on 16 vCPUs (Intel Xeon).", "rev-vdW-DF2 single point of a molecule in the DFT code, with a search for lower electronic states, 3 runs (10 to 27 atoms): 14 to 61 s each on 8 vCPUs (AMD EPYC, Intel Xeon).", "optB88-vdW single point of a molecule in the DFT code, with a search for lower electronic states, 3 runs (10 to 27 atoms): 15 to 60 s each on 8 vCPUs (AMD EPYC, Intel Xeon).", "HSE06-D3(BJ) single point of a molecule in the DFT code, with a search for lower electronic states (10 atoms): 18 s on 8 vCPUs (AMD EPYC).", "ωB97M-V single point of a molecule in the DFT code, with a search for lower electronic states (10 atoms): 42 s on 8 vCPUs (AMD EPYC).", "rev-vdW-DF2 single points on 7 structures in the DFT code, with a search for lower electronic states (189 atoms): 399 s on 16 vCPUs (AMD EPYC).", "optB88-vdW single points on 7 structures in the DFT code, with a search for lower electronic states (189 atoms): 984 s on 16 vCPUs (Intel Xeon).", "HSE06-D3(BJ) single points on 7 structures in the DFT code, with a search for lower electronic states (189 atoms): 5,141 s on 16 vCPUs (Intel Xeon).", "ωB97M-V single points on 7 structures in the DFT code, with a search for lower electronic states (189 atoms): 10,291 s on 16 vCPUs (Intel Xeon).", "r²SCAN+rVV10 force constants by finite differences in the DFT code, 5 runs (37 to 189 atoms): 108 to 2,435 s each on 16 vCPUs (AMD EPYC, Intel Xeon).", "HSE06-D3(BJ) single point, with a search for lower electronic states (135 atoms): 24 s on one H100.", "rev-vdW-DF2 single points on 6 structures in the DFT code, with a search for lower electronic states (172 atoms): 606 s on 16 vCPUs (AMD EPYC).", "optB88-vdW single points on 6 structures in the DFT code, with a search for lower electronic states (172 atoms): 916 s on 16 vCPUs (Intel Xeon).", "HSE06-D3(BJ) single points on 6 structures in the DFT code, with a search for lower electronic states (172 atoms): 1,337 s on 16 vCPUs (AMD EPYC).", "ωB97M-V single points on 6 structures in the DFT code, with a search for lower electronic states (172 atoms): 4,588 s on 16 vCPUs (AMD EPYC)."]}